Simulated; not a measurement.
{"material": "rutile TiO₂ with 1 Gd for Ti and 1 F for O in 8 formula units, in the lowest arrangement found, stress-free", "wanted": "its permittivity, soft modes and gap, as a capacitor's dielectric", "series": ["rutile TiO₂ with 1 M for Ti and 1 F for O in 8 formula units, in the lowest arrangement found, stress-free: M changes", "rutile TiO₂ with 1 Gd for Ti in 8 formula units, made neutral, in the lowest arrangement found, stress-free: what makes it neutral changes", "rutile TiO₂ with n times 1 Gd for Ti and 1 F for O, in the lowest arrangement found, stress-free: the share changes"], "method": "Plane-wave PAW DFT in VASP 6.6.1 (a patched build, r10 and r13), at 0 K and without spin, in a neutral periodic cell, Ti₇GdO₁₅F. It has a cutoff of 600 eV, mostly the GW potentials, a correction for Pulay stress, and 16 k-points, moved a quarter of a step off Γ. The 4f shell of Gd is held in the core. The learned potential PET-MAD relaxed all 5 distinct arrangements of the added and missing atoms. It then searched for distortions from 184 shaken starts, and PBEsol relaxed its lowest 5 minima and went on from the lowest. The arrangements had two searches, of which the second and longer favoured symmetric ones, and replaced the first only if PBEsol put it 3 meV per formula unit lower. Each functional relaxed the atoms and the lattice itself, and went on downhill wherever a vibration at Γ was unstable, alone or with a strain, whose stiffness was taken from the learned potential. So only distortions with this cell's period were tried. PBEsol had put 4 other forms of the rutile cell, with up to 3.9% less volume, within 14 meV per formula unit of its own, so r²SCAN+rVV10 and the LDA then relaxed them too. Since the functionals then had different forms of the rutile cell, r²SCAN+rVV10, PBEsol and the LDA each relaxed another functional's form too. That gave no minimum of this phase over 0.5 meV per formula unit below the one that each functional already had, which may be such a form itself. Each functional's values are for the lowest minimum of this phase that it reached, to within 0.5 meV per formula unit, and any force constants that it takes from PBEsol are for PBEsol's own relaxation of that form or of its start. Force constants are by central differences: along all 69 directions in PBEsol, and along the soft and polar ones (21 in r²SCAN+rVV10 and 29 in the LDA) in the others, with PBEsol's between the rest. Optical permittivities and Born charges are by perturbation theory, which VASP doesn't have for meta-GGAs. So each permittivity that is labelled r²SCAN+rVV10 has that functional's structure and forces, but PBEsol's optical part and Born charges on that structure. For fields of 1 MV/cm, the atoms are relaxed at fixed strain under the field's forces on their zero-field Born charges, with the symmetry that the field leaves. Gaps are on a finer mesh through Γ. A hybrid's is for the r²SCAN+rVV10 structure, as PBEsol's gap there plus the hybrid's change from it on a coarse mesh. The dielectric-dependent hybrid is PBE0 with its share of exact exchange set to 1 over PBEsol's mean optical permittivity there.", "definitions": "Permittivities are relative and at fixed strain, for one domain with classical ions at 0 K, and have no part from moving walls, hopping defects or carriers. a, b and c are the conventional axes of the ideal rutile structure, as this cell deforms them. Where it shears them, values along a, b and c are along the three perpendicular directions that lie nearest to them. A mean is a third of the trace. A numerical range is for every force constant being 0.1 eV/Å² stiffer or softer, and a permittivity is given as over a value where a direction that carries a dipole is too flat to resolve. The permittivity between two fields is the change in electric displacement over the change in field, each applied to the relaxed cell. An axis's soft mode is the lowest transverse vibration that gives at least a tenth of the ions' permittivity along it, or else the one that gives most. Where several give about a tenth, a slight change in the forces can change which that is. A negative frequency is an imaginary one. A polar distortion is one that allows a polarisation which the ions on their ideal sites wouldn't, and may be only a dopant's off-centring. Shifts are from the nearest ideal sites, less the anions' mean shift. Their polarisation has no part from the electrons, and includes that of the atoms that move around a dopant or vacancy, which isn't ferroelectricity. Space groups hold within 0.012 Å, and coordinations are Hoppe's effective ones. A cell's framework is the bonds of the cations on Ti's sites, up to 1.3 times each one's mean length. The cell counts as its phase while it keeps most of the ideal framework's bonds, gains few others, and keeps roughly its shape, so it may be tilted, distorted, or rebuilt around a dopant.", "known_errors": ["Against measurements, where the first method is judged by marks that were set beforehand. In these checks alone, a cell with any polar distortion counts as having a 1/ε of 0, since none of the measured crystals is ferroelectric.", "1/ε of rutile, anatase, SnO₂ and GeO₂ at room temperature, in r²SCAN+rVV10, PBEsol and the LDA: 7 values are off by a mean 27%, 31% and 21%, or with signs −23%, −31% and −19% (mark 20%). That misses.", "1/ε of rutile, titanates and BaZrO₃ under 50 K, in r²SCAN+rVV10, PBEsol and the LDA: 6 values are off by a mean 32%, 49% and 31%, or with signs −27%, −49% and −2.7% (mark 20%). That misses.", "1/ε between undoped oxides or their axes, in r²SCAN+rVV10, PBEsol and the LDA: 20 changes are off by 23%, 24% and 26% of their mean size (mark 50%); the sign is right in 20, 20 and 20 of 20 (mark 80%). That passes. Scored again afterwards, with each polar cell's own permittivity: 20 changes are off by 24%, 26% and 26% of their mean size; the sign is right in 20, 19 and 20 of 20.", "1/ε with doping or alloying, in rutile, perovskites and MgO, where Al in rutile has only a sign, in r²SCAN+rVV10, PBEsol and the LDA: 7 changes are off by 132%, 122% and 136% of their mean size (mark 50%); the sign is right in 8, 5 and 7 of 10 (mark 80%). That misses. Scored again afterwards, with each polar cell's own permittivity: 7 changes are off by 62%, 72% and 63% of their mean size; the sign is right in 8, 6 and 7 of 10.", "SrTiO₃'s permittivity between ±1 MV/cm at room temperature, from a fit that is probably extrapolated, and which of two directions in rutile a field lowers more, in r²SCAN+rVV10, PBEsol and the LDA: 1 value is off by 39%, 54% and 17%, or with signs 39%, 54% and 17% (mark 30%); the sign is right in 1, 1 and 1 of 1 (mark 100%). That misses.", "Undoped oxides' soft modes at room temperature, in r²SCAN+rVV10, PBEsol and the LDA: 11 values are off by a mean 17%, 27% and 15%, or with signs −14%, −27% and −9% (mark 15%). That misses.", "Undoped oxides' lattice constants at room temperature, in r²SCAN+rVV10, PBEsol and the LDA: 12 values are off by a mean 0.2%, 0.3% and 1.2%, or with signs −0.2%, −0.3% and −1.2% (mark 0.5%). That passes.", "Undoped oxides' optical permittivity, which for the first method is PBEsol's on its structure, in r²SCAN+rVV10, PBEsol and the LDA: 7 values are off by a mean 15%, 16% and 15%, or with signs 15%, 16% and 15% (mark 10%). That misses.", "Undoped oxides' gaps, mostly optical ones, in HSE06, the dielectric-dependent hybrid, r²SCAN+rVV10, PBEsol and the LDA: 18 values are off by a mean 8%, 6%, 29%, 42% and 40%, or with signs −2.6%, 3.0%, −29%, −42% and −40% (mark 10%); 11 changes are off by 38%, 20%, 38%, 48% and 43% of their mean size (mark 50%); the sign is right in 10, 11, 10, 9 and 10 of 11 (mark 80%). That passes.", "Undoped rutile TiO₂ is much too soft here. Its permittivity in r²SCAN+rVV10 is about 270 along a and 440 along c, against a measured 90 and 167 at room temperature, and 115 and 251 at 4 K (Samara and Peercy). So it probably turns polar too readily with strain or dopants. In PBEsol even the stress-free crystal distorts, by its vibration at (½, ½, ¼), which the real one doesn't.", "A ferroelectric cell's permittivity is that of one frozen domain. So a dopant or strain that makes it more polar can lower it here, and yet raise it at room temperature, by bringing the Curie point nearer. No such permittivity has a check against measurements.", "A finer k-mesh moved a soft mode's force constant by up to 0.1 eV/Å² in rutile, anatase and SrTiO₃, which is about 3% of a permittivity of 100, and 30% of one of 1,000. Equivalent axes can differ by as much. Four cases were repeated whole on finer meshes, which moved their gaps by under 1%.", "In the first 63 repeats in Quantum ESPRESSO, with other potentials, PBEsol's 1/ε differed by a median 3%. Soft crystals differed more: KTaO₃'s permittivity was about 330 here and 2,500 there, and BaO's 109 and 75.", "A doped cell is one arrangement, and not an average over them. So the arrangement, and the cell's shape, can decide the sign of a change, and of a trend with the share.", "The learned potential slightly favours polar forms. Of the first 135 cells that were searched again from another seed, two ended lower, by 1 and 4 meV per formula unit. "], "doubts": ["Some of these results are doubtful; see the notes after them."], "static_permittivity_along_a_b_c": {"r²SCAN+rVV10": [55.9, 67.8, 65.2], "PBEsol": [36.1, 38.9, 51.6], "LDA": [72.9, 66.9, 73.6]}, "mean_static_permittivity": {"r²SCAN+rVV10": 63.0, "PBEsol": 42.2, "LDA": 71.1}, "principal_static_permittivities": {"r²SCAN+rVV10": [30.8, 65.1, 93.0], "PBEsol": [16.8, 50.8, 59.0], "LDA": [63.7, 73.6, 76.1]}, "optical_permittivity_along_a_b_c": {"PBEsol on the r²SCAN+rVV10 structure": [6.02, 6.03, 6.87], "PBEsol": [5.6, 5.57, 6.44], "LDA": [6.37, 6.39, 7.3]}, "along each form's most polarisable axis (c in r²SCAN+rVV10 and PBEsol, by PBEsol's values; c in the LDA)": {"static_permittivity's_numerical_range": {"r²SCAN+rVV10": [63.5, 67.1], "PBEsol": [50.4, 52.9], "LDA": [72.0, 75.4]}, "permittivity_between_fields_of_±1_MV_per_cm": {"r²SCAN+rVV10": 65.4, "PBEsol": 51.7, "LDA": 73.5}, "polarisation_gained_in_each_field_uC_per_cm2": {"r²SCAN+rVV10": [5.5, 5.91], "PBEsol": [4.38, 4.6], "LDA": [6.42, 6.42]}, "energy_stored_in_each_field_J_per_cm3": {"r²SCAN+rVV10": [2.7, 2.99], "PBEsol": [2.17, 2.32], "LDA": [3.21, 3.21]}}, "soft_mode_along_a_b_c_per_cm": {"r²SCAN+rVV10": [33, 33, 97], "PBEsol": [208, 208, 113], "LDA": [147, 147, 135]}, "its_share_of_the_ions'_permittivity": {"r²SCAN+rVV10": [0.11, 0.2, 0.11], "PBEsol": [0.24, 0.31, 0.13], "LDA": [0.25, 0.2, 0.13]}, "the_cell's_lowest_and_highest_optical_vibration_per_cm": {"PBEsol": [68, 822]}, "gap_eV": {"r²SCAN+rVV10": 2.6, "PBEsol": 2.54, "LDA": 2.08, "HSE06": 3.81, "dielectric-dependent hybrid": 3.69}, "dielectric-dependent_hybrid's_share_of_exact_exchange": 0.159, "space_group": {"r²SCAN+rVV10": "P1, with a polar distortion", "PBEsol": "P1, with a polar distortion", "LDA": "Cm, with a polar distortion"}, "a_b_c_A": {"r²SCAN+rVV10": [4.712, 4.712, 3.027], "PBEsol": [4.822, 4.852, 2.976], "LDA": [4.623, 4.608, 3.011]}, "angles_deg": {"r²SCAN+rVV10": [89.9, 89.9, 86.5], "PBEsol": [90.1, 90.0, 83.0], "LDA": [90.0, 90.0, 92.0]}, "volume_per_formula_unit_A3": {"r²SCAN+rVV10": 33.55, "PBEsol": 34.56, "LDA": 32.05}, "mean_polar_shift_of_Ti_along_a_b_c_A": {"r²SCAN+rVV10": [-0.01, -0.008, 0.009], "PBEsol": [-0.028, -0.029, 0.01], "LDA": [-0.014, 0.026, 0.0]}, "polarisation_of_the_ions'_shifts_by_formal_charges_uC_per_cm2": {"r²SCAN+rVV10": 4.1, "PBEsol": 5.8, "LDA": 7.6}, "saddles_that_it_left": {"PBEsol": ["Cm, with a vibration of 21i per cm, for a gain of 0.95 meV per formula unit"]}, "what_explains_them_in_r²SCAN+rVV10": {"by_element": {"Ti": {"mean_bond_A": 1.93, "shortest_bond_A": 1.776, "coordination": 5.3, "largest_shift_A": 0.28, "mean_PBEsol_born_charge_along_a_b_c_e": [5.56, 5.6, 6.62]}, "Gd": {"mean_bond_A": 2.232, "shortest_bond_A": 2.186, "coordination": 5.9, "largest_shift_A": 0.2, "mean_PBEsol_born_charge_along_a_b_c_e": [4.34, 4.2, 5.08]}, "O": {"largest_shift_A": 0.37, "mean_PBEsol_born_charge_along_a_b_c_e": [-2.78, -2.79, -3.3]}, "F": {"largest_shift_A": 0.08, "mean_PBEsol_born_charge_along_a_b_c_e": [-1.56, -1.54, -1.88]}}, "framework's_bonds": {"ideal": 48, "lost": 1, "new": 0}, "valence_edge": {"over_the_mean_potential_at_the_oxygen_cores_eV": 122.57, "elements'_shares": {"O": 0.97}}, "conduction_edge": {"over_the_mean_potential_at_the_oxygen_cores_eV": 125.17, "elements'_shares": {"Ti": 0.95}}}, "changes": {"from": "rutile TiO₂, stress-free", "1000 over the mean static permittivity": {"r²SCAN+rVV10": 12.8, "PBEsol": 21.6, "LDA": 10.0, "methods_agree_on_the_sign": "yes"}, "the permittivity between fields of ±1 MV/cm along the most polarisable axis": {"r²SCAN+rVV10": -238.6, "PBEsol": -363.3, "LDA": -198.5, "methods_agree_on_the_sign": "yes"}, "the gap, in eV": {"r²SCAN+rVV10": 0.39, "PBEsol": 0.67, "LDA": 0.24, "HSE06": 0.41, "dielectric-dependent hybrid": 0.69, "methods_agree_on_the_sign": "yes"}}, "wholly_in_r²SCAN+rVV10": {"method": "The same structure and force constants, with r²SCAN+rVV10's own optical permittivity and Born charges, from finite fields on a k-mesh of their own. In tests in PBEsol, such meshes made the optical permittivity 2 to 3% too low.", "static_permittivity_along_a_b_c": [53.4, 64.9, 62.5], "optical_permittivity_along_a_b_c": [5.31, 5.32, 6.11]}, "r²SCAN+rVV10_structure": {"cell_A": [[4.854, 4.854, 0.008], [4.566, -4.566, 0.002], [-4.716, -0.148, -6.06]], "fractional_positions": {"Ti": "0.3776 0.8754 0.7645; 0.1440 0.6235 0.2567; 0.8837 0.3683 0.7268; 0.6103 0.1266 0.2446; 0.9567 0.9953 0.9869; 0.7901 0.7561 0.5001; 0.4709 0.5080 0.0133", "Gd": "0.2642 0.2240 0.4991", "O": "0.3957 0.1942 0.8047; 0.3932 0.5951 0.7862; 0.0620 0.7570 0.5035; 0.4225 0.7644 0.4985; 0.1027 0.3117 0.2130; 0.0851 0.8840 0.1946; 0.1941 0.5020 0.0011; 0.8732 0.0683 0.7417; 0.8699 0.6781 0.7390; 0.5813 0.2531 0.4989; 0.9396 0.2553 0.5036; 0.6334 0.4405 0.2618; 0.3214 0.0023 0.0130; 0.6930 0.0012 0.9997; 0.6364 0.8263 0.2602", "F": "0.7990 0.4894 0.9888"}}, "notes_on_the_results": {"doubts": ["The rutile cell ends in another form in the LDA than in r²SCAN+rVV10 and PBEsol, so their values are for different structures, in which some distances differ by about 1.8 Å or more, even at one volume.", "The rutile cell is partly rebuilt, since in PBEsol its framework has 1 bond that the ideal phase lacks.", "The functionals end in different space groups, which adds to their differences.", "In r²SCAN+rVV10, PBEsol and the LDA the cell is polar, so its permittivity may be a frozen ferroelectric's, and far from that at room temperature."]}, "run_times": ["a search with the learned potential PET-MAD, 3 runs (24 atoms): 94 to 205 s each on 16 vCPUs (AMD EPYC).", "a search with the learned potential PET-MAD, 3 runs (24 atoms): 124 to 180 s each on 32 vCPUs (AMD EPYC, Intel Xeon).", "PBEsol relaxation in VASP, 20 runs (24 atoms): 88 to 1,256 s each on 16 vCPUs (AMD EPYC, Intel Xeon).", "PBEsol forces on displaced atoms in VASP, 35 runs (24 atoms): 624 to 1,442 s each on 16 vCPUs (AMD EPYC, Intel Xeon).", "r²SCAN+rVV10 relaxation in VASP, 11 runs (24 atoms): 406 to 1,528 s each on 16 vCPUs (AMD EPYC, Intel Xeon).", "PBEsol permittivity and Born charges by perturbation theory in VASP, 4 runs (24 atoms): 557 to 1,072 s each on 16 vCPUs (AMD EPYC, Intel Xeon).", "r²SCAN+rVV10 forces on displaced atoms in VASP, 18 runs (24 atoms): 520 to 2,531 s each on 16 vCPUs (AMD EPYC, Intel Xeon).", "LDA relaxation in VASP, 9 runs (24 atoms): 105 to 976 s each on 16 vCPUs (AMD EPYC, Intel Xeon).", "LDA forces on displaced atoms in VASP, 16 runs (24 atoms): 118 to 840 s each on 16 vCPUs (AMD EPYC, Intel Xeon).", "r²SCAN+rVV10 relaxation under constant forces in VASP, 2 runs (24 atoms): 1,177 to 1,288 s each on 16 vCPUs (AMD EPYC, Intel Xeon).", "r²SCAN+rVV10 levels on a fine mesh in VASP (24 atoms): 518 s on 16 vCPUs (Intel Xeon).", "PBEsol relaxation under constant forces in VASP, 2 runs (24 atoms): 271 to 368 s each on 16 vCPUs (AMD EPYC, Intel Xeon).", "PBEsol levels on a fine mesh in VASP, 4 runs (24 atoms): 283 to 506 s each on 16 vCPUs (AMD EPYC).", "LDA permittivity and Born charges by perturbation theory in VASP (24 atoms): 1,166 s on 16 vCPUs (AMD EPYC).", "LDA relaxation under constant forces in VASP (24 atoms): 364 s on 16 vCPUs (AMD EPYC).", "LDA levels on a fine mesh in VASP (24 atoms): 259 s on 16 vCPUs (AMD EPYC).", "HSE06 single point in VASP, 3 runs (24 atoms): 604 to 855 s each on 32 vCPUs (AMD EPYC).", "dielectric-dependent hybrid single point in VASP (24 atoms): 559 s on 32 vCPUs (AMD EPYC).", "r²SCAN+rVV10 permittivity and Born charges in finite fields in VASP (24 atoms): 1,324 s on 32 vCPUs (AMD EPYC)."]}